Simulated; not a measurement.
{"formula": "LiRhO2", "space_group": "Fd-3m", "property": "electronic permittivity and Born charges", "method": {"name": "HSE06 perturbation theory, with the ions held, on the structure from r²SCAN", "program": "dft", "known_error": "In our tests of HSE06 on 19 crystals without moments, the electronic permittivity was typically 2% from the measured one, and at worst 35% too low."}, "notes": ["The indices and the reflectance, at normal incidence, hold well below the gap and above the vibrations, and the polarisability is by Clausius and Mossotti's relation.", "Tensors have x along a and y in the plane of a and b, and a Born tensor is that of the atom at its site's listed position, with a row for each direction of the field.", "The structure's stability wasn't tested in HSE06.", "The remaining notes are on the crystal's structure and ground state.", "A real form can lie above another if it is made at high pressure or temperature. DFT can also misrank two forms, as r²SCAN puts rutile above anatase, and hcp Co above bcc.", "In our tests on compounds of Rh, Ir, Pd, Pt or Au with oxygen or a halogen, the gap in r²SCAN was typically 30 to 50% narrower than HSE06's, which may itself be too wide."], "structure": {"origin_choice": 2, "cell": {"a": 8.479}, "sites": [["Li", "16c", 0, 0, 0], ["Rh", "16d", 0.5, 0.5, 0.5], ["O", "32e", 0.2571, 0.2571, 0.2571]], "relaxed_in": "r²SCAN", "starting_structure": "a calculated one from the Materials Project"}, "values": {"electronic_permittivity": 5.28, "refractive_index": 2.3, "principal_refractive_indices": [2.297, 2.297, 2.297], "birefringence": 0.0, "reflectance_below_the_gap": 0.155, "electronic_polarisability_Å3_per_formula_unit": 5.35, "electronic_permittivity_tensor": [[5.28, 0, 0], [0, 5.28, 0], [0, 0, 5.28]], "born_charges_e": [{"site": "Li", "mean": 1.39, "tensor": [[1.39, -0.19, -0.19], [-0.19, 1.39, -0.19], [-0.19, -0.19, 1.39]]}, {"site": "Rh", "mean": 2.78, "tensor": [[2.78, 0.74, 0.74], [0.74, 2.78, 0.74], [0.74, 0.74, 2.78]]}, {"site": "O", "mean": -2.09, "tensor": [[-2.09, 0.28, 0.28], [0.28, -2.09, 0.28], [0.28, 0.28, -2.09]]}]}, "ground_state": {"method": "r²SCAN", "program": "dft", "energy_above_hull_meV_per_atom": 8, "magnetic_order": "none"}, "notes_on_the_results": {"notes": ["The remaining notes are on the crystal's structure and ground state.", "The crystal lies 8 meV per atom above another structure of this formula, a measured one (COD 1008161) in space group R-3m."]}, "run_times": {"this_property": ["HSE06 single point (16 atoms, 3×3×3 k-mesh): 13 s on 16 vCPUs (Intel Xeon).", "HSE06 DFPT permittivity and Born charges with their ground state (16 atoms, 3×3×3 k-mesh, further k-points of its own for the field's response): 36 s on 16 vCPUs (Intel Xeon).", "Together these used 13 vCPU-minutes."]}}